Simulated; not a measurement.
{"formula": "Ag5Al7", "space_group": "Amm2", "property": "optical response and colour of a metal", "method": {"name": "r²SCAN", "program": "dft", "known_error": "In our tests on 21 metals, its reflectance near 633 nm missed the measured one by 4 percentage points in the median, but by 19 to 28 in copper, TiN and AuAl₂, and in an earlier test by 38 in VN."}, "notes": ["The spectrum is that of independent particles, without local fields or spin–orbit coupling. The free electrons' damping isn't calculated, but taken as 0.1 eV. The transitions between bands are smeared by 0.1 eV, and their lifetimes, which would smooth peaks and dips, are left out.", "A reflectance is a flat surface's at normal incidence, and the colour is that of its mirror reflection in daylight. They and ε are means over polarisations. The film is free-standing and has that mean ε, and the sunlight is AM1.5G. The sphere is far smaller than the wavelength, and a value for a range is a mean over photon energy.", "r²SCAN puts the filled d bands of Ag too high, so any transitions from them begin too low, in a true metal by some tenths of an eV.", "The lowest plasmon is taken as the first energy at which ε₁ rises through zero with an ε₂ under 2, or under 5 if that zero is sharp. The strongest peak of energy loss can lie far higher. Over 8 eV ε₁ often grazes zero, so the plasmon can be many eV wide, and another zero could have counted. Its energy hasn't been tested against measurement."], "structure": {"cell": {"a": 3.932, "b": 6.016, "c": 16.64}, "sites": [["Ag", "2a", 0, 0, 0], ["Ag", "2a", 0, 0, 0.1712], ["Ag", "2a", 0, 0, 0.5025], ["Ag", "4e", 0.5, 0.2489, 0.4085], ["Al", "2a", 0, 0, 0.3337], ["Al", "2a", 0, 0, 0.6651], ["Al", "2a", 0, 0, 0.8328], ["Al", "4e", 0.5, 0.2448, 0.745], ["Al", "4e", 0.5, 0.2465, 0.0782]], "relaxed_in": "r²SCAN", "starting_structure": "a calculated one from the Alexandria database"}, "values": {"unscreened_plasma_energy_of_free_electrons_eV": 6.53, "least_unscreened_plasma_energy_over_polarisations_eV": 5.7, "polarisation_of_plasmon_and_onset": "along a", "lowest_plasmon_eV": 13.79, "interband_onset_eV": null, "reflectance_percent": {"450 nm": 74, "550 nm": 77, "633 nm": 77, "650 nm": 78}, "permittivity_at_633_nm": {"ε1": -24, "ε2": 24}, "interband_ε2": {"0.5 eV": 158, "0.75 eV": 93, "1 eV": 69, "1.25 eV": 52, "1.5 eV": 34, "2 eV": 23, "3 eV": 12, "5 eV": 2.8}, "plasmonic_quality_−ε1/ε2_at_633_nm": 0.98, "colour_CIELAB": {"L*": 90, "a*": -1, "b*": 2, "C*": 2}, "sunlight_absorbed_by_an_opaque_piece_percent": 20, "daylight_through_a_10_nm_film_percent": 15, "width_of_hyperbolic_range_eV": 0.0, "absorption_of_a_small_sphere_in_water_um2_per_um3": {"400 to 700 nm": 8.9, "700 to 1350 nm": 1.9}, "mean_interband_ε2_from_800_to_2500_nm": 75}, "ground_state": {"method": "r²SCAN", "program": "dft", "energy_above_hull_meV_per_atom": 36, "magnetic_order": "none"}, "notes_on_the_results": {"notes": ["The free electrons' plasma energy is 6.53 eV (7.2 along a, 6.6 along b and 5.7 along c). The plasmon is given for light polarised along a, where the crystal conducts best. With the transitions between bands, the lowest plasmon lies at 13.79 eV, where that polarisation's ε₁ rises through zero and ε₂, with the free electrons' part, is 0.96.", "For light polarised along a, the ε₂ of the transitions between bands is already over 1 at 0.3 eV, the lowest energy that is looked at, so no onset is given. A clear window, in which it stays under 1 just above the plasmon, is looked for only where the plasmon lies under 5 eV.", "At 633 nm, depending on the polarisation, it reflects 79% along a, 81% along b and 73% along c, a contrast of 8 points.", "The absorption of a small sphere of it in water has no strong, clear peak between 0.5 and 5 eV, but rises to 155 μm² per μm³ by 5 eV. The sphere's plasmon needs ε₁ near −3.5 and a small ε₂."]}, "run_times": {"this_property": ["r²SCAN single point with independent-particle optics (12 atoms, 320 k-points, 160-point k-mesh for the optics, 122 bands, k·p interpolation between the k-points): 2.0 min on 4 vCPUs (AMD EPYC)."]}}